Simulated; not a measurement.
{"material": "amorphous TeO₂", "defect": "W in place of Te", "method": "These results are calculated by density functional theory, in the hybrid HSE06 unless a key names another functional. The film is modelled by 6 periodic cells, with no surface, which were chosen from 8 for a low energy and a wide gap. First the learned potential PET-MAD-S 1.6 quenched them from the melt at about 50 K/ps, with springs to keep hot anions from pairing. r²SCAN then aged each by keeping whichever of over 100 local disturbances lowered it, and r²SCAN+rVV10 relaxed it to zero stress. Plain r²SCAN then relaxed its atoms once more. Each site is a random Te atom of a cell. The film only relaxes about the defect, and isn't melted or annealed with it, so an impurity that was there during growth may be bonded otherwise. Our plane-wave PAW DFT code relaxed each charge at fixed volume and spin, first in r²SCAN (500 eV) from distorted starts and from the neighbouring charges' structures, and then in HSE06 (450 eV) from the best of those, at Γ. Spin–orbit coupling and zero-point motion are left out. Charged cells have Kumagai and Oba's correction, and vertical levels that of Gake et al., both in our own code, with the film's dielectric constants from perturbation theory in r²SCAN, at Γ in one to three of its cells.", "known_error": "In our tests, mostly on vacancies, H and main-group guests in oxides and nitrides, a site's thermodynamic level in HSE06 moved by 0.05 eV in VASP at the same structures (root mean square), by 0.2 in a cell four times as large, and by 0.2 with 60% more starts, which moved a mean of six sites by 0.1. Most hardly moved, and a few by 1 eV or more. Those starts moved HSE06's vertical levels by 0.4 eV, and formation energies in both HSE06 and r²SCAN by 0.2, apart from two sites in Si₃N₄. Where we compared them, HSE06's gaps of such cells lay from about 1.5 eV under measured ones (SiO₂ and AlN) to about 1 over (Nb₂O₅), so whether a level near an edge is in a real film's gap isn't settled.", "check_against_measurements": "In HSE06, eleven vertical levels in amorphous oxides were 0.9 eV from measured absorption, photoemission and detrapping energies (root mean square), which misses our bar of 0.6, though an absorption also has the attraction that these leave out. The error in a change was 1.2 eV, against 2.1 for predicting none. HSE06's thermodynamic levels in two silicate glasses failed against redox potentials in melts: under 80% of pairs were in order, and changes were worse than predicting none. A melt compensates each charge and these cells don't, and the errors follow the defect's charge, by about 1 eV for each unit.", "definitions": "A level is the Fermi level at which two relaxed charges are equal in energy, whatever barrier lies between them. A vertical level keeps the atoms of its first charge, and has no attraction between electron and hole. Each method's edges are its own highest filled and lowest empty levels of the same cell with nothing added. They can be tail states, and they and the film's own traps can lie on the miscoordinated atoms that a fast quench leaves. U is the level at which a charge gains an electron less that at which it loses one. It is given only at sites where every carrier is on or beside the defect, and the spin on the W changes in both steps with no bond between anions made or broken, so its mean needn't be the difference of the mean levels. A carrier counts as spread if under about half of it lies in a sphere of 15 atoms' volume. So small a cell can't hold a shallow, hydrogen-like state. A state with no unpaired electron is spin-restricted. Each method has its own state of each charge, which is the lowest that it found, except that one with a spread carrier has to be 0.7 eV lower to count, and one with a carrier trapped elsewhere 0.5 eV. Charges that weren't tried can be lower, as the film itself can trap further carriers. A bond is any contact within 0.45 Å of the covalent radii's sum that no third atom bridges at over 80°. Formation energies have the Fermi level at the method's own valence edge, and exchange atoms with bcc W and trigonal Te. They leave out what the glass itself gained, where undoing the defect shows a gain. If the W held all the change, its formal valence would be the charge plus 4. An atom's spin or share is that in its Voronoi cell.", "charges_tried": ["+2", "+1", "0", "−1"], "site": "2 of 6", "place_angstrom": [10.19, 2.45, 8.7], "bonds_of_the_Te_that_was_there_in_r2scan": "O at 1.88, O at 1.89, O at 1.89 Å", "the_host_cells_atoms_by_number_of_bonds_in_r2scan": {"O": {"1": 3, "2": 61, "3": 4}, "Te": {"3": 4, "4": 23, "5": 7}}, "structure_before_relaxing_made_from_the_r2scan_host": {"lattice_angstrom": [[11.875, -0.274, -0.096], [-0.276, 11.321, -0.369], [-0.094, -0.368, 12.148]], "positions_angstrom": {"O1": [9.17, 8.44, 3.34], "O2": [10.8, 4.76, 4.4], "O3": [7.98, 9.29, 10.76], "O4": [1.72, 1.35, 4.71], "O5": [10.44, 8.82, 9.7], "O6": [8.08, 7.05, 5.63], "O7": [1.74, 7.91, 6.35], "O8": [5.51, 1.97, 8.51], "O9": [10.52, 5.66, -0.03], "O10": [5.07, 6.72, 0.19], "O11": [6.28, 2.93, 11.0], "O12": [9.37, 10.06, 1.0], "O13": [4.17, 10.46, 2.33], "O14": [7.7, 7.61, 0.22], "O15": [1.58, 10.62, 2.7], "O16": [9.9, 0.14, 11.17], "O17": [0.99, 3.22, 6.39], "O18": [2.23, 3.52, 2.5], "O19": [8.88, -0.44, 8.78], "O20": [7.36, 4.9, 0.74], "O21": [0.76, 5.77, 2.8], "O22": [0.25, 9.66, 0.37], "O23": [8.53, 2.53, 0.25], "O24": [11.3, 3.49, 1.81], "O25": [9.16, 2.51, 4.29], "O26": [6.37, 0.88, 1.3], "O27": [0.35, 1.1, 0.58], "O28": [8.55, 2.21, 9.59], "O29": [0.3, 5.45, 7.47], "O30": [3.61, 11.14, 4.86], "O31": [8.28, 4.85, 3.25], "O32": [1.96, 0.86, 10.49], "O33": [6.3, 7.31, 8.41], "O34": [2.4, 10.84, -0.3], "O35": [9.06, -0.07, 3.71], "O36": [6.24, 4.85, 7.01], "O37": [5.52, 9.55, 0.29], "O38": [9.56, 2.47, 6.93], "O39": [11.2, 7.95, 7.11], "O40": [9.17, 9.71, 5.78], "O41": [3.91, 3.78, 5.82], "O42": [6.52, 9.47, 6.56], "O43": [0.54, 4.77, 10.27], "O44": [11.07, 10.39, 7.67], "O45": [6.29, 0.84, 3.87], "O46": [3.74, 2.68, 10.6], "O47": [1.04, 10.4, 5.82], "O48": [3.45, 1.93, 0.84], "O49": [1.85, 7.15, 0.04], "O50": [6.03, 10.06, 9.38], "O51": [10.93, 2.6, 11.46], "O52": [3.94, 6.44, 6.24], "O53": [4.9, 3.08, 2.72], "O54": [6.54, 3.3, 4.79], "O55": [8.67, 6.76, 9.83], "O56": [5.05, 7.75, 4.2], "O57": [4.21, 10.77, 7.48], "O58": [4.13, 5.55, 2.65], "O59": [2.5, 7.72, 3.89], "O60": [6.91, 4.81, 9.49], "O61": [3.84, 7.98, 10.49], "O62": [1.45, 7.14, 9.38], "O63": [10.05, 4.32, 8.85], "O64": [6.67, 6.88, 2.59], "O65": [2.94, 1.52, 7.27], "O66": [0.37, 8.28, 2.51], "O67": [1.61, 5.4, 5.06], "O68": [11.09, 0.78, 5.24], "Te69": [2.08, 4.7, 6.76], "Te70": [0.09, 4.82, 0.13], "Te71": [6.03, 10.66, 1.96], "Te72": [0.67, 7.16, 4.13], "Te73": [8.23, 6.32, 1.64], "Te74": [4.78, 7.26, 2.29], "Te75": [3.58, 8.12, 5.48], "Te76": [1.05, 1.15, 6.46], "Te77": [11.56, 5.77, 9.03], "Te78": [0.85, 9.36, 7.4], "Te79": [3.68, 0.81, 11.28], "Te80": [3.72, 3.85, 1.44], "Te81": [10.1, 9.98, 2.67], "Te82": [9.26, 0.92, 5.47], "Te83": [7.76, 8.7, 4.92], "Te84": [10.34, 1.6, 0.57], "Te85": [5.13, 3.48, 9.51], "Te86": [4.66, 0.97, 6.77], "Te87": [5.34, 4.9, 5.34], "Te88": [9.64, 9.16, 7.8], "Te89": [7.59, 5.99, 8.17], "Te90": [9.02, 4.38, 4.88], "Te91": [9.47, 8.36, -1.06], "Te92": [6.72, 2.46, 2.99], "Te93": [8.04, -0.22, 10.44], "Te94": [0.83, -0.55, 11.47], "Te95": [0.47, 3.98, 3.51], "Te96": [8.08, 3.63, 11.23], "Te97": [1.73, 9.13, 1.4], "Te98": [5.32, 9.12, 7.94], "Te99": [5.81, 7.73, 11.31], "Te100": [2.72, 6.45, 10.64], "Te101": [3.21, 0.54, 3.6], "W102": [10.19, 2.45, 8.7]}}, "gap_in_hse06_ev": 3.9, "gap_in_r2scan_ev": 3.06, "levels": [{"charges": "+2/+1", "above_valence_edge_in_hse06_ev": 2.57, "below_conduction_edge_in_hse06_ev": 1.32, "above_valence_edge_in_r2scan_ev": 2.28}, {"charges": "+1/0", "above_valence_edge_in_hse06_ev": 1.92, "below_conduction_edge_in_hse06_ev": 1.98, "above_valence_edge_in_r2scan_ev": 1.33, "notes_on_hse06": ["Here a carrier lies mainly on the film's atoms beyond the defect's first neighbours at charge 0, in a trap that the film has anyway or that the defect made."]}, {"charges": "0/−1", "above_valence_edge_in_hse06_ev": 2.83, "below_conduction_edge_in_hse06_ev": 1.06, "above_valence_edge_in_r2scan_ev": 2.5, "notes_on_hse06": ["Here a carrier lies mainly on the film's atoms beyond the defect's first neighbours at charge 0 and −1, in a trap that the film has anyway or that the defect made."]}, {"charges": "+2/0", "above_valence_edge_in_hse06_ev": 2.25, "below_conduction_edge_in_hse06_ev": 1.65, "above_valence_edge_in_r2scan_ev": 1.8, "notes_on_hse06": ["Here a carrier lies mainly on the film's atoms beyond the defect's first neighbours at charge 0, in a trap that the film has anyway or that the defect made."]}], "vertical_levels": [{"from_charge": "+2", "to_charge": "+1", "above_valence_edge_in_hse06_ev": 3.66, "below_conduction_edge_in_hse06_ev": 0.24}, {"from_charge": "+1", "to_charge": "+2", "above_valence_edge_in_hse06_ev": 1.5, "below_conduction_edge_in_hse06_ev": 2.4}], "states_in_hse06": [{"charge": "+2", "unpaired_electrons": 0, "lowest_of_the_charges_tried_at_fermi_levels": "below 2.25 eV", "formation_energy_in_r2scan_ev": -6.34, "correction_included_in_hse06_ev": 0.29, "bonds_of_the_added_W": "O at 1.71, O at 1.79, O at 1.90, O at 2.00, O at 2.09, O at 2.16 Å", "unpaired_electrons_tried_in_either_method": [0], "starts": {"HSE06": 2, "r²SCAN": 13}, "largest_force_ev_per_angstrom": 0.026, "relaxed_positions_of_atoms_that_moved_over_0.15_angstrom": {"O1": [9.47, 8.43, 3.85], "O2": [10.98, 4.85, 3.24], "O3": [7.81, 9.17, 10.77], "O4": [1.59, 1.47, 4.52], "O5": [10.35, 9.28, 10.18], "O6": [8.53, 7.58, 6.45], "O7": [1.73, 8.21, 6.66], "O8": [4.69, 2.03, 8.54], "O9": [11.28, 5.27, -1.76], "O10": [5.13, 6.7, 0.49], "O11": [6.35, 2.89, 10.38], "O12": [9.08, 9.0, 1.15], "O14": [7.65, 7.28, -0.25], "O16": [9.34, -0.23, 12.31], "O17": [-0.09, 3.55, 5.54], "O18": [2.68, 3.74, 1.64], "O19": [8.86, 0.14, 9.65], "O20": [7.23, 4.49, 1.27], "O21": [1.27, 6.08, 2.23], "O23": [8.43, 2.36, -0.42], "O24": [12.01, 4.01, 0.57], "O25": [9.6, 2.5, 4.05], "O26": [6.71, 0.63, 1.52], "O27": [0.09, 1.03, 0.8], "O28": [8.91, 2.99, 9.27], "O29": [0.36, 5.86, 6.73], "O30": [3.41, 11.13, 4.76], "O31": [8.35, 4.99, 3.77], "O32": [1.92, 1.26, 11.05], "O33": [6.31, 7.27, 8.26], "O34": [2.31, 10.94, 0.1], "O35": [8.92, -0.37, 3.47], "O36": [6.09, 4.06, 7.29], "O37": [5.77, 9.47, 0.4], "O38": [9.58, 1.51, 7.14], "O39": [11.24, 8.66, 7.62], "O40": [8.8, 10.25, 5.87], "O41": [4.06, 2.9, 5.66], "O42": [6.28, 9.52, 6.49], "O43": [1.34, 4.96, 8.97], "O44": [10.83, 11.21, 8.26], "O45": [6.23, 0.64, 3.96], "O46": [3.73, 3.18, 10.62], "O47": [0.65, 10.53, 5.86], "O48": [4.34, 2.02, 0.6], "O49": [1.97, 5.93, -0.63], "O50": [6.08, 10.4, 9.22], "O51": [10.83, 1.76, 10.81], "O52": [3.28, 5.93, 6.39], "O53": [5.18, 2.94, 2.78], "O54": [6.8, 2.92, 4.91], "O55": [8.97, 7.17, 9.32], "O56": [5.09, 7.16, 4.58], "O57": [3.88, 10.56, 7.47], "O58": [4.46, 5.35, 2.76], "O59": [2.56, 7.73, 4.09], "O60": [7.09, 5.09, 9.59], "O61": [3.1, 8.05, 11.16], "O62": [1.03, 7.45, 9.46], "O63": [11.58, 2.58, 8.52], "O64": [6.86, 7.02, 2.67], "O65": [2.54, 1.2, 7.17], "O66": [0.38, 8.45, 2.55], "O67": [1.74, 5.09, 4.4], "O68": [10.95, 0.32, 4.97], "Te69": [1.52, 4.47, 6.16], "Te70": [0.85, 4.41, -1.18], "Te71": [5.97, 10.46, 2.18], "Te72": [0.74, 7.08, 3.79], "Te73": [8.23, 5.8, 2.08], "Te74": [4.95, 7.12, 2.61], "Te75": [3.58, 7.63, 5.73], "Te76": [0.72, 1.15, 6.13], "Te77": [11.72, 5.82, 8.59], "Te78": [1.1, 9.71, 7.5], "Te79": [3.79, 1.31, 10.97], "Te80": [4.52, 3.93, 1.25], "Te81": [10.05, 9.7, 2.6], "Te82": [9.13, 0.67, 5.22], "Te83": [7.81, 8.75, 5.25], "Te84": [10.28, 1.8, 0.4], "Te85": [5.12, 3.74, 9.11], "Te86": [4.34, 0.89, 6.75], "Te87": [5.44, 4.11, 5.5], "Te88": [9.73, 9.63, 8.44], "Te89": [7.82, 6.23, 8.14], "Te90": [10.04, 4.16, 4.73], "Te91": [9.29, 8.32, -0.8], "Te92": [6.92, 2.17, 3.06], "Te93": [7.72, -0.2, 11.13], "Te94": [0.87, -0.42, 11.66], "Te95": [0.94, 4.2, 2.45], "Te96": [8.04, 3.71, 10.81], "Te97": [1.82, 9.36, 1.28], "Te98": [5.26, 9.26, 8.04], "Te99": [5.8, 7.58, 11.48], "Te100": [2.68, 6.62, 10.13], "W102": [10.18, 1.64, 8.83]}}, {"charge": "+1", "unpaired_electrons": 1, "carriers": "on or beside the defect", "formation_energy_in_r2scan_ev": -4.07, "correction_included_in_hse06_ev": 0.09, "bonds_of_the_added_W": "O at 1.71, O at 1.95, O at 1.97, O at 2.08, O at 2.10, O at 2.17 Å", "atoms_with_most_spin": [{"atom": "W102", "spin": 0.73}], "other_minima": [{"uncorrected_energy_over_this_in_hse06_ev": -0.27, "unpaired_electrons": 1, "carriers": "some trapped elsewhere in the film"}], "unpaired_electrons_tried_in_either_method": [1], "starts": {"HSE06": 2, "r²SCAN": 20}, "largest_force_ev_per_angstrom": 0.037, "relaxed_positions_of_atoms_that_moved_over_0.15_angstrom": {"O1": [9.44, 8.44, 3.85], "O2": [10.99, 4.84, 3.3], "O3": [7.83, 9.13, 10.75], "O4": [1.56, 1.44, 4.5], "O5": [10.36, 9.25, 10.14], "O6": [8.49, 7.57, 6.41], "O7": [1.72, 8.22, 6.64], "O8": [4.53, 2.05, 8.55], "O9": [11.28, 5.24, -1.72], "O10": [5.15, 6.67, 0.5], "O11": [6.35, 2.84, 10.27], "O12": [9.1, 8.93, 1.1], "O14": [7.67, 7.23, -0.27], "O16": [9.36, -0.24, 12.3], "O17": [-0.04, 3.54, 5.56], "O18": [2.69, 3.73, 1.69], "O19": [8.88, 0.12, 9.64], "O20": [7.25, 4.41, 1.48], "O21": [1.28, 6.06, 2.26], "O23": [8.42, 2.33, -0.47], "O24": [12.01, 3.99, 0.62], "O25": [9.55, 2.56, 4.21], "O26": [6.67, 0.61, 1.56], "O27": [0.08, 1.06, 0.85], "O28": [8.9, 3.07, 9.18], "O29": [0.39, 5.85, 6.76], "O30": [3.38, 11.08, 4.78], "O31": [8.39, 5.09, 3.93], "O32": [1.92, 1.27, 11.06], "O34": [2.28, 10.96, 0.1], "O35": [8.79, -0.44, 3.37], "O36": [6.03, 4.01, 7.3], "O37": [5.81, 9.43, 0.42], "O38": [9.53, 1.59, 7.04], "O39": [11.19, 8.57, 7.57], "O40": [8.82, 10.25, 5.91], "O41": [3.99, 2.93, 5.64], "O42": [6.26, 9.56, 6.51], "O43": [1.36, 4.94, 9.01], "O44": [10.82, 11.12, 8.11], "O45": [6.17, 0.6, 3.99], "O46": [3.75, 3.19, 10.7], "O47": [0.58, 10.49, 5.79], "O48": [4.33, 2.0, 0.63], "O49": [1.95, 5.93, -0.59], "O50": [6.08, 10.41, 9.23], "O51": [10.86, 1.79, 10.85], "O52": [3.29, 5.95, 6.4], "O53": [5.18, 2.9, 2.81], "O54": [6.76, 2.89, 4.94], "O55": [8.98, 7.1, 9.28], "O56": [5.09, 7.18, 4.59], "O57": [3.85, 10.58, 7.51], "O58": [4.49, 5.34, 2.79], "O59": [2.56, 7.73, 4.08], "O60": [7.04, 5.11, 9.56], "O61": [3.01, 8.08, 11.18], "O62": [0.98, 7.42, 9.47], "O63": [11.63, 2.55, 8.52], "O64": [6.87, 7.02, 2.69], "O65": [2.47, 1.17, 7.14], "O66": [0.37, 8.43, 2.54], "O67": [1.77, 5.08, 4.42], "O68": [10.88, 0.33, 4.89], "Te69": [1.57, 4.46, 6.19], "Te70": [0.84, 4.39, -1.12], "Te71": [5.97, 10.44, 2.22], "Te72": [0.74, 7.1, 3.79], "Te73": [8.25, 5.77, 2.19], "Te74": [4.96, 7.11, 2.62], "Te75": [3.57, 7.66, 5.74], "Te76": [0.63, 1.12, 6.08], "Te77": [11.71, 5.76, 8.61], "Te78": [1.01, 9.7, 7.46], "Te79": [3.79, 1.32, 10.99], "Te80": [4.53, 3.9, 1.29], "Te81": [9.95, 9.75, 2.58], "Te82": [9.11, 0.76, 5.38], "Te83": [7.83, 8.79, 5.21], "Te84": [10.25, 1.82, 0.41], "Te85": [5.08, 3.75, 9.1], "Te86": [4.27, 0.88, 6.78], "Te87": [5.41, 4.1, 5.5], "Te88": [9.71, 9.6, 8.4], "Te89": [7.79, 6.23, 8.11], "Te90": [10.07, 4.22, 4.84], "Te91": [9.32, 8.29, -0.82], "Te92": [6.91, 2.12, 3.1], "Te93": [7.74, -0.23, 11.12], "Te94": [0.84, -0.38, 11.68], "Te95": [0.96, 4.19, 2.51], "Te96": [8.03, 3.69, 10.72], "Te97": [1.8, 9.35, 1.26], "Te98": [5.25, 9.27, 8.04], "Te99": [5.84, 7.55, 11.49], "Te100": [2.64, 6.63, 10.16], "W102": [10.22, 1.64, 8.86]}}, {"charge": "0", "unpaired_electrons": 0, "carriers": "some trapped elsewhere in the film", "lowest_of_the_charges_tried_at_fermi_levels": "above 2.25 eV and below 2.83 eV", "formation_energy_in_r2scan_ev": -2.74, "bonds_of_the_added_W": "O at 1.71, O at 1.82, O at 1.89, O at 1.97, O at 2.04, O at 2.18 Å", "trapped_pairs": [{"what": "a pair of electrons", "mainly_on": [{"atom": "Te77", "share": 0.59, "from_the_added_atom_angstrom": 4.3, "bonds": "O at 2.02, O at 2.14, O at 2.21 Å"}]}], "other_minima": [{"uncorrected_energy_over_this_in_hse06_ev": 0.28, "unpaired_electrons": 0}, {"uncorrected_energy_over_this_in_hse06_ev": 0.51, "unpaired_electrons": 0}, {"uncorrected_energy_over_this_in_hse06_ev": 0.62, "unpaired_electrons": 2}, {"uncorrected_energy_over_this_in_hse06_ev": 1.62, "unpaired_electrons": 2, "carriers": "on or beside the defect"}], "unpaired_electrons_tried_in_either_method": [0, 2], "starts": {"HSE06": 6, "r²SCAN": 31}, "largest_force_ev_per_angstrom": 0.018, "relaxed_positions_of_atoms_that_moved_over_0.15_angstrom": {"O1": [9.49, 8.41, 3.86], "O2": [11.04, 4.83, 3.23], "O3": [7.86, 9.1, 10.8], "O4": [1.67, 1.45, 4.57], "O5": [10.37, 9.2, 10.13], "O6": [8.58, 7.57, 6.4], "O7": [1.92, 8.25, 6.84], "O8": [5.22, 2.14, 8.45], "O9": [11.04, 5.3, -1.77], "O10": [5.25, 6.56, 0.48], "O11": [6.24, 3.07, 10.68], "O12": [9.11, 8.91, 1.17], "O14": [7.72, 7.17, -0.25], "O16": [9.38, -0.26, 12.35], "O17": [-0.06, 3.57, 5.57], "O18": [2.71, 3.82, 1.39], "O19": [8.84, 0.06, 9.67], "O20": [7.35, 4.48, 1.26], "O21": [1.35, 6.1, 2.22], "O23": [8.44, 2.38, -0.29], "O24": [11.96, 4.08, 0.53], "O25": [9.62, 2.53, 4.09], "O26": [6.71, 0.57, 1.51], "O27": [0.14, 1.04, 0.85], "O28": [8.8, 2.84, 9.37], "O29": [0.3, 6.04, 6.55], "O31": [8.4, 5.05, 3.76], "O32": [1.89, 1.2, 10.98], "O33": [6.29, 7.27, 8.23], "O34": [2.27, 10.87, 0.11], "O35": [8.99, -0.38, 3.48], "O36": [6.04, 4.41, 7.12], "O37": [5.83, 9.33, 0.46], "O38": [9.56, 1.5, 7.17], "O39": [11.3, 8.76, 7.53], "O40": [8.91, 10.24, 5.85], "O41": [4.07, 2.98, 5.65], "O42": [6.43, 9.6, 6.57], "O43": [1.07, 5.14, 8.88], "O44": [10.82, 11.22, 8.28], "O45": [6.26, 0.64, 3.96], "O46": [3.63, 3.16, 10.37], "O47": [0.86, 10.56, 5.95], "O48": [4.34, 2.0, 0.42], "O49": [1.79, 6.36, -0.88], "O50": [6.05, 10.28, 9.37], "O51": [10.8, 1.66, 10.82], "O52": [3.39, 6.02, 6.37], "O53": [5.17, 2.84, 2.64], "O54": [6.74, 3.0, 4.83], "O55": [8.89, 7.05, 9.32], "O56": [5.09, 7.2, 4.48], "O57": [4.04, 10.7, 7.5], "O58": [4.52, 5.28, 2.68], "O59": [2.51, 7.8, 4.11], "O60": [7.07, 4.92, 9.41], "O61": [3.65, 7.89, 11.17], "O62": [1.51, 8.46, 9.62], "O63": [11.53, 2.58, 8.58], "O64": [6.88, 7.02, 2.65], "O65": [2.72, 1.35, 7.24], "O67": [1.76, 5.19, 4.44], "O68": [11.04, 0.36, 5.04], "Te69": [1.46, 4.61, 6.21], "Te70": [0.81, 4.74, -1.43], "Te71": [6.0, 10.43, 2.2], "Te72": [0.76, 7.01, 3.83], "Te73": [8.3, 5.84, 2.07], "Te74": [4.97, 7.07, 2.51], "Te75": [3.63, 7.72, 5.7], "Te76": [0.85, 1.12, 6.21], "Te77": [11.2, 5.77, 8.35], "Te78": [1.2, 9.7, 7.7], "Te79": [3.74, 1.33, 10.79], "Te80": [4.57, 3.89, 1.12], "Te81": [10.07, 9.67, 2.58], "Te82": [9.22, 0.7, 5.27], "Te83": [7.89, 8.78, 5.21], "Te84": [10.32, 1.78, 0.43], "Te85": [5.25, 3.87, 9.11], "Te86": [4.48, 1.0, 6.72], "Te87": [5.38, 4.25, 5.37], "Te88": [9.78, 9.6, 8.41], "Te89": [7.77, 6.19, 8.03], "Te90": [10.1, 4.2, 4.75], "Te91": [9.29, 8.18, -0.83], "Te92": [6.92, 2.17, 3.05], "Te93": [7.75, -0.31, 11.17], "Te94": [0.85, -0.45, 11.68], "Te95": [0.97, 4.22, 2.26], "Te96": [8.04, 3.67, 10.93], "Te97": [1.74, 9.3, 1.34], "Te98": [5.3, 9.28, 8.01], "Te99": [5.75, 7.51, 11.44], "Te100": [2.61, 7.02, 9.89], "W102": [10.16, 1.62, 8.88]}}, {"charge": "−1", "unpaired_electrons": 1, "carriers": "some trapped elsewhere in the film", "lowest_of_the_charges_tried_at_fermi_levels": "above 2.83 eV", "formation_energy_in_r2scan_ev": -0.24, "correction_included_in_hse06_ev": 0.1, "bonds_of_the_added_W": "O at 1.71, O at 1.96, O at 1.97, O at 2.04, O at 2.06, O at 2.18 Å", "atoms_with_most_spin": [{"atom": "W102", "spin": 0.72}], "trapped_pairs": [{"what": "a pair of electrons", "mainly_on": [{"atom": "Te77", "share": 0.59, "from_the_added_atom_angstrom": 4.3, "bonds": "O at 2.03, O at 2.14, O at 2.20 Å"}]}], "other_minima": [{"uncorrected_energy_over_this_in_hse06_ev": 0.58, "unpaired_electrons": 1}], "unpaired_electrons_tried_in_either_method": [1, 3], "starts": {"HSE06": 3, "r²SCAN": 23}, "largest_force_ev_per_angstrom": 0.021, "relaxed_positions_of_atoms_that_moved_over_0.15_angstrom": {"O1": [9.49, 8.43, 3.84], "O2": [11.06, 4.81, 3.27], "O3": [7.89, 9.09, 10.79], "O4": [1.66, 1.43, 4.54], "O5": [10.39, 9.21, 10.1], "O6": [8.58, 7.59, 6.37], "O7": [1.96, 8.3, 6.9], "O8": [5.13, 2.16, 8.43], "O9": [11.07, 5.25, -1.8], "O10": [5.32, 6.54, 0.47], "O11": [6.25, 3.06, 10.6], "O12": [9.15, 8.83, 1.12], "O14": [7.76, 7.15, -0.29], "O16": [9.41, -0.25, 12.37], "O17": [0.01, 3.59, 5.59], "O18": [2.75, 3.83, 1.38], "O19": [8.87, 0.07, 9.66], "O20": [7.33, 4.4, 1.49], "O21": [1.36, 6.09, 2.22], "O23": [8.44, 2.37, -0.36], "O24": [11.98, 4.03, 0.56], "O25": [9.6, 2.6, 4.26], "O26": [6.69, 0.56, 1.53], "O27": [0.14, 1.08, 0.92], "O28": [8.78, 2.92, 9.27], "O29": [0.38, 6.07, 6.56], "O30": [3.47, 11.14, 4.79], "O31": [8.46, 5.15, 3.92], "O32": [1.89, 1.25, 11.02], "O33": [6.32, 7.32, 8.2], "O34": [2.24, 10.91, 0.13], "O35": [8.85, -0.46, 3.35], "O36": [6.03, 4.39, 7.13], "O37": [5.89, 9.29, 0.48], "O38": [9.53, 1.62, 7.07], "O39": [11.28, 8.69, 7.51], "O40": [8.94, 10.25, 5.88], "O41": [4.03, 3.05, 5.62], "O42": [6.43, 9.66, 6.57], "O43": [1.1, 5.06, 8.85], "O44": [10.81, 11.15, 8.13], "O45": [6.22, 0.62, 3.98], "O46": [3.62, 3.19, 10.39], "O47": [0.82, 10.54, 5.91], "O48": [4.38, 2.01, 0.4], "O49": [1.76, 6.39, -0.92], "O50": [6.07, 10.28, 9.38], "O51": [10.86, 1.65, 10.87], "O52": [3.41, 6.08, 6.37], "O53": [5.18, 2.82, 2.65], "O54": [6.72, 2.99, 4.84], "O55": [8.94, 7.03, 9.26], "O56": [5.08, 7.24, 4.47], "O57": [4.04, 10.75, 7.52], "O58": [4.55, 5.28, 2.69], "O59": [2.49, 7.84, 4.12], "O60": [7.06, 4.98, 9.41], "O61": [3.67, 7.89, 11.19], "O62": [1.52, 8.59, 9.69], "O63": [11.63, 2.52, 8.6], "O64": [6.9, 7.03, 2.68], "O65": [2.68, 1.36, 7.21], "O67": [1.81, 5.22, 4.44], "O68": [11.01, 0.38, 4.97], "Te69": [1.55, 4.64, 6.21], "Te70": [0.85, 4.72, -1.47], "Te71": [6.02, 10.41, 2.23], "Te72": [0.76, 7.01, 3.81], "Te73": [8.31, 5.8, 2.17], "Te74": [4.99, 7.07, 2.5], "Te75": [3.63, 7.78, 5.68], "Te76": [0.79, 1.11, 6.16], "Te77": [11.26, 5.78, 8.36], "Te78": [1.14, 9.75, 7.68], "Te79": [3.73, 1.36, 10.78], "Te80": [4.62, 3.88, 1.14], "Te81": [10.0, 9.72, 2.54], "Te83": [7.93, 8.82, 5.18], "Te84": [10.32, 1.82, 0.45], "Te85": [5.24, 3.89, 9.08], "Te86": [4.44, 1.01, 6.73], "Te87": [5.38, 4.27, 5.36], "Te88": [9.77, 9.58, 8.38], "Te89": [7.79, 6.21, 7.99], "Te90": [10.17, 4.25, 4.85], "Te91": [9.34, 8.19, -0.84], "Te92": [6.93, 2.13, 3.07], "Te93": [7.79, -0.3, 11.17], "Te94": [0.82, -0.39, 11.71], "Te95": [1.01, 4.21, 2.27], "Te96": [8.06, 3.67, 10.83], "Te97": [1.71, 9.3, 1.31], "Te98": [5.32, 9.3, 8.01], "Te99": [5.83, 7.5, 11.44], "Te100": [2.59, 7.11, 9.9], "W102": [10.22, 1.62, 8.92]}}]}